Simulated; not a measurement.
{"formula": "PbPd2Pa2S6", "space_group": "P-1", "property": "relaxed structure and formation energy", "method": {"name": "r²SCAN", "program": "dft", "known_error": "On compounds of Pa to Cm in our tests, with or without rVV10, it missed over 50 measured formation enthalpies by 0.07 to 0.08 eV per atom and 147 volumes by 2.2% on average. Its competing phases and elements may have used any of our builds. Put on one zero, their energies agreed within 0.13 meV per atom in nine of ten, but about one magnetic run in fifty ended in another state."}, "notes": ["A learned potential took the relaxation's first steps, and DFT finished it. No distortion of lower symmetry was looked for, except any that an order of spins or orbitals brings, so the crystal may be unstable against one.", "The values with spin–orbit coupling rest on a further run, with no atom moved. All the others leave it out. With Pa to Cm we haven't tested the coupling's effect on the formation energy against measurement, and it can differ much between functionals and between programs.", "The hull is built from a list of measured and predicted phases of these elements, in the same method. Most of those were relaxed by a learned potential and then loosely by DFT, which in a few left the potential's cell as it was.", "In our tests the cohesive energies of 22 transition metals missed by 0.4 eV per atom on average, and a compound carries its elements' errors in proportion.", "In our tests the cohesive energies of Th to Cm missed by up to 1 eV per atom.", "Without spin–orbit coupling, which lowers free atoms of Tl, Pb, Bi and Po, the cohesive energy is too high.", "A label such as S1 counts that element's sites, in the structure's order.", "Our list of phases has no other structure of this formula, so none was compared.", "Few compounds of Pa have been made, so a missing competing phase is likelier than usual.", "Protactinium has no stable isotope, so this crystal is radioactive.", "With spin–orbit coupling a gap in r²SCAN is usually too narrow, so it needn't be nearer the real one than the gap without."], "caution": "Some of these results are doubtful; see the notes after them.", "values": {"formation_energy_eV_per_atom": -1.257, "energy_above_hull_meV_per_atom": 33, "cohesive_energy_eV_per_atom": 5.03, "band_gap_eV": 0.86, "gap_is_direct": false, "least_direct_gap_eV": 0.99, "density_g_per_cm3": 6.72, "volume_Å3_per_atom": 24.15, "magnetic_order": "none", "formation_energy_with_spin_orbit_eV_per_atom": -1.239, "band_gap_with_spin_orbit_eV": 0.76, "least_direct_gap_with_spin_orbit_eV": 0.84, "dimensions_of_bonding": 3, "is_polar": false, "nearest_neighbours_Å": {"Pd–S": 2.43, "Pa–S": 2.67, "Pb–S": 2.98}, "neighbours": {"Pb": "6 S (4 at 2.98 and 2 at 3.00 Å) and 2 Pd at 3.17 Å [PbS₆ octahedron, angles 81 to 99°]", "Pd": "4 S (1 at 2.43, 2 at 2.48 and 1 at 2.54 Å), 1 Pd at 2.89 Å, 1 Pb at 3.17 Å and 2 Pa at 3.25 and 3.27 Å [PdS₄ tetrahedron, angles 101 to 124°]", "Pa": "6 S at 2.67 to 2.70 Å and 2 Pd at 3.25 and 3.27 Å [PaS₆ octahedron, angles 80 to 97°]", "S1": "1 Pd at 2.48 Å, 2 Pa at 2.68 Å and 1 Pb at 2.98 Å", "S2": "1 Pd at 2.43 Å, 2 Pa at 2.67 Å and 1 Pb at 2.98 Å", "S3": "2 Pd at 2.48 and 2.54 Å, 2 Pa at 2.69 and 2.70 Å and 1 Pb at 3.00 Å"}, "lowest_mixture_of_other_formulas": [{"formula": "Pa2S5", "space_group": "C2/c", "share_of_atoms": 0.636, "formation_energy_eV_per_atom": -1.766, "structure_is_from": "Alexandria"}, {"formula": "Pd3Pb2S2", "space_group": "Pmmn", "share_of_atoms": 0.255, "formation_energy_eV_per_atom": -0.494, "structure_is_by_analogy": true}, {"formula": "Pd3Pb", "space_group": "Pm-3m", "share_of_atoms": 0.073, "formation_energy_eV_per_atom": -0.317, "structure_is_from": "the Materials Project"}, {"formula": "PdS", "space_group": "P4_2/m", "share_of_atoms": 0.036, "formation_energy_eV_per_atom": -0.467, "structure_is_from": "the Materials Project"}], "energy_above_that_mixture_meV_per_atom": 33}, "structure": {"cell": {"a": 6.986, "b": 7.012, "c": 7.353, "alpha": 62.64, "beta": 61.34, "gamma": 61.82}, "sites": [["Pb", "1a", 0, 0, 0], ["Pd", "2i", 0.4425, 0.7947, 0.6406], ["Pa", "2i", 0.3314, 0.3345, 0.0011], ["S", "2i", 0.0906, 0.7027, 0.7614], ["S", "2i", 0.2771, 0.5639, 0.2384], ["S", "2i", 0.4605, 0.0715, 0.7596]], "relaxed_in": "r²SCAN", "before_relaxation": {"source": "a calculated one from the Alexandria database", "space_group": "P-1", "cell": {"a": 6.991, "b": 7.018, "c": 7.387, "alpha": 62.66, "beta": 62.03, "gamma": 62.05}, "sites": [["Pb", "1a", 0, 0, 0], ["Pd", "2i", 0.4365, 0.798, 0.6416], ["Pa", "2i", 0.3313, 0.3336, 0.0017], ["S", "2i", 0.0886, 0.7021, 0.7628], ["S", "2i", 0.2818, 0.5619, 0.2361], ["S", "2i", 0.46, 0.0736, 0.7591]]}}, "notes_on_the_results": {"notes": ["Through its 6 S, Pb shares edges with 2 Pd and 6 Pa, and corners with 4 Pd. Through its 4 S, Pd shares edges with 1 Pb, 1 Pd and 2 Pa, and corners with 2 Pb and 4 Pa. Through its 6 S, Pa shares edges with 3 Pb, 2 Pd and 3 Pa, and corners with 4 Pd.", "The formation energy is relative to fcc Pb, fcc Pd (ferromagnetic in r²SCAN, unlike the real metal; the moments lower that metal by about 10 meV per Pd atom), tetragonal Pa and orthorhombic S₈.", "No moments survive from a start with parallel spins.", "The band gap is indirect, from the zone-boundary point k = (0.5, 0.5, 0.5) to a point near k = (0.17, −0.13, 0.35). The least direct gap lies at a point near k = (0.24, 0.02, −0.04). Here k is in the reciprocal axes of the conventional cell.", "Spin–orbit coupling changes the gap by at most a third, and on average narrows the direct gaps by under a third of the least one, so the bands are taken not to be inverted by it.", "Spin–orbit coupling narrows the gap in r²SCAN little, if at all. In our tests on such compounds of Pb, Bi or Po, that gap was typically 20 to 30% narrower than HSE06's, which may itself be too wide."]}, "run_times": {"relaxation_and_ground_state": ["The learned potential PET-MAD, first guess at the structure, which DFT may not use (11 atoms): 13 s on 4 vCPUs (Intel Xeon).", "r²SCAN single point, 2 runs (11 atoms, 48 k-points): 14 s and 16 s (spin-polarised) on 4 vCPUs.", "r²SCAN single point, 2 runs (11 atoms): 13 s (168 k-points) and 14 s (192 k-points) on 16 vCPUs (Intel Xeon).", "r²SCAN relaxation (11 atoms, 80 k-points, 7 steps): 18 s on 16 vCPUs (Intel Xeon).", "r²SCAN single point with band energies, 3 runs (11 atoms, 108 k-points): from 7 s (bands at 68 k-points) to 16 s (bands at 260 k-points) on 16 vCPUs, summing to 30 s.", "r²SCAN+SOC single point with band energies, 2 runs (11 atoms, 48 k-points): 12 s (bands at 16 k-points) and 22 s (with a search for the band edges over many further k-points) on 16 vCPUs.", "Together these used 32 vCPU-minutes."]}}